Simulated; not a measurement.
{"material": "amorphous SiO₂/largely crystalline HfO₂ with an oxide layer of 75% Dy and 25% Al", "family": "dipole layers between amorphous silica and largely crystalline hafnia", "design": {"dopant": "Dy", "codopant": "Al", "share": 25}, "added_cations_1e14_per_cm2": {"Al": 1.81, "Dy": 5.44}, "method": "Learned potentials made this structure. NEP89 quenched the two films, and PET-MAD relaxed them, and then, with every mass set to 25 u, melted the middle of the stack at 5000 K, held it at 3200 K for 4.5 ps, cooled it to 1400 K in 9 ps and then to 100 K, and relaxed it. r²SCAN in our DFT code at 500 eV (PAW, Γ point, dipole correction) then relaxed it for up to 12 steps, towards 0.12 eV/Å. Atoms tagged 0 stayed where the potentials put them, and those tagged 2 moved as one body. The undoped stacks' and crystalline oxides' values were calculated beforehand in our DFT code, with the same PAW files. A threshold shift is the vacuum step of a blank, which is the same stack with a layer of HfO₂, less this stack's. The learned potential is poor for open 4f shells, so it melted Y in place of Dy, and only the DFT relaxation tells the two apart. There Dy is trivalent, with its 4f electrons held in the core, so their levels are left out of the gap.", "check_against_measurements": "This method missed its check: for six elements, differences between mean shifts were 0.32 V off, where 0.25 was allowed and predicting no change gives 0.44. That supports a large change's direction, and not its size. The other quantities are unchecked. Measured with Al alone, in other stacks: +40 mV for each 10¹⁴/cm² (Suarez-Segovia et al., IEEE Electron Device Letters), and +0.12 V for 0.56 nm of its oxide (Zheng et al., IEEE Transactions on Electron Devices, 2022). Measured with Dy alone, in other stacks: about −0.25 V from a 1 nm cap, of which an unknown share reached the interface (Van Elshocht et al., Journal of Vacuum Science and Technology B 27, 209, 2009).", "limits": "There is no silicon channel, gate metal or fixed charge, and the layer was put at the interface by hand. The potentials have no explicit long-range electrostatics. PET-MAD's energies favour large dipoles more than r²SCAN's do, so it probably exaggerates differences between layers. The slab's free faces can set its gap. The melt's height is fixed by an assumed volume for each oxide, which the added thickness mostly repeats.", "note": "This is one small glass. Its step scatters from glass to glass by 0.6 to 1.2 V, depending on the layer, so only the mean of many is a prediction. A state's shares are as our DFT code divides it among the atoms, and another division would give other shares.", "caution": "Some of these results are doubtful; see the notes after them.", "zero_of_the_shifts": "The blank only adds HfO₂ to HfO₂, which should shift nothing, yet its vacuum step lies 0.26 ± 0.05 V from that of the stack with no layer, for an unknown cause. So the zero of these shifts is unsure by about that much, and those from the blank were mostly more negative than the measured ones.", "threshold_shift_of_all_cells_V": {"mean": -0.287, "standard_error": 0.082, "cells": 128, "mean_from_the_stack_with_no_layer": -0.023}, "r2SCAN": {"vacuum_step_hafnia_less_silica_eV": -1.899, "slab_gap_eV": 3.52, "highest_filled_state_shares": {"Si": 0.03, "O": 0.95, "Hf": 0.01, "Dy": 0.02, "Al": 0.0}, "lowest_empty_state_shares": {"Si": 0.0, "O": 0.39, "Hf": 0.61, "Dy": 0.0, "Al": 0.0}, "threshold_shift_V": 0.391, "largest_force_left_eV_per_angstrom": 0.079, "dopants": {"Al": {"effective_coordination_number": 4.34, "oxygen_bond_angstrom": 1.81, "share_of_its_oxygens_on_Si": 0.56, "share_of_its_oxygens_on_Hf": 0.56}, "Dy": {"effective_coordination_number": 5.37, "oxygen_bond_angstrom": 2.274, "share_of_its_oxygens_on_Si": 0.36, "share_of_its_oxygens_on_Hf": 0.71}}, "Si_O_Si_bridges": 40, "oxygens_on_one_Si": 16, "O_O_bonds": 0}, "structure_from_the_learned_potentials": {"cell_angstrom": [10.5, 10.5, 29.0], "elements": "Si O O O O O O Si O Si O O Si O Si Si O O O O O O O Si O Si Si Si O Si O O Si O Si O O O Si Si O O O O O O Si Si O O O O O O Si Si O O O O O Si Si O O O O Si O Si O Si O Hf Hf O Hf Hf Hf O O Hf Hf O O Hf Hf O Hf O O O O O O O Hf O Hf Hf O O O Hf O O O O O O Hf O O Hf O O O Hf O O O Hf O O O Hf O Hf O O O O O O O Hf Hf O Hf Hf O O O O Dy Al O O O Dy O O O Dy Al Dy O O Dy Dy O O O O", "tags": "00010101010100010110011010101001110000010110100111100011001011001011111012222121222122121121212221111221221122111111122222211221112121211221211111111111111111111111", "positions_angstrom": [[4.192, 7.309, 6.331], [10.113, 2.678, 7.007], [5.676, 0.878, 5.209], [4.111, 5.888, 12.05], [7.445, 2.252, 6.714], [2.44, 7.874, 10.317], [2.158, 2.069, 6.485], [6.033, 0.625, 12.11], [2.629, 6.923, 6.103], [2.96, 0.886, 12.331], [1.363, 6.406, 8.432], [1.693, 5.326, 10.633], [7.486, 5.762, 8.665], [6.693, 7.176, 8.552], [5.198, 10.013, 6.028], [8.418, 0.319, 9.904], [8.448, 8.192, 6.464], [7.6, 5.174, 10.153], [8.311, 8.913, 12.111], [10.499, 6.681, 6.064], [5.989, 3.708, 5.341], [3.635, 3.459, 10.365], [0.09, 8.909, 13.248], [3.377, 1.341, 7.281], [9.441, 0.621, 13.476], [1.363, 6.176, 6.804], [9.483, 0.87, 15.104], [5.959, 2.256, 6.091], [6.591, 1.774, 13.216], [1.162, 3.162, 7.167], [6.44, 9.789, 7.049], [9.625, 5.98, 11.533], [0.61, 7.53, 13.928], [9.676, 0.112, 10.941], [8.837, 1.728, 7.312], [5.156, 6.067, 5.972], [8.263, 9.516, 8.867], [6.666, 4.734, 7.711], [5.213, 7.354, 9.169], [0.663, 5.495, 11.84], [4.788, 8.552, 5.425], [8.079, 4.176, 12.733], [4.119, 6.054, 9.521], [4.737, 2.256, 7.191], [7.03, 0.572, 10.802], [1.644, 3.34, 8.723], [6.424, 5.077, 6.117], [6.565, 3.453, 13.135], [9.609, 2.532, 15.286], [3.376, 3.707, 12.979], [2.046, 1.594, 11.168], [8.926, 6.031, 7.982], [8.643, 1.626, 8.919], [3.774, 10.405, 6.697], [4.157, 4.32, 11.697], [8.063, 5.535, 11.668], [4.245, 7.67, 7.928], [7.83, 5.786, 5.616], [5.449, 8.172, 10.575], [1.404, 4.589, 6.48], [1.872, 7.892, 14.906], [9.521, 9.877, 12.429], [8.938, 6.659, 6.471], [8.978, 0.225, 6.699], [2.677, 1.448, 13.879], [2.813, 1.052, 8.778], [1.364, 6.701, 12.732], [2.536, 2.39, 9.79], [2.713, 9.845, 12.759], [2.468, 6.424, 9.645], [7.077, 6.62, 12.295], [8.029, 9.513, 7.257], [5.655, 7.357, 18.949], [9.481, 1.504, 23.364], [4.234, 9.337, 22.263], [0.735, 7.898, 23.788], [5.982, 1.502, 23.365], [2.722, 3.301, 14.74], [9.481, 6.753, 23.363], [5.545, 1.859, 17.345], [2.483, 8.221, 21.971], [7.731, 9.34, 22.267], [2.483, 6.75, 23.36], [4.236, 4.669, 19.993], [0.729, 5.458, 23.73], [0.732, 4.087, 22.262], [9.466, 5.25, 19.657], [7.727, 5.46, 23.737], [2.446, 0.364, 19.591], [0.821, 9.547, 20.178], [7.734, 2.652, 23.79], [2.31, 9.599, 17.917], [5.983, 2.973, 21.975], [0.553, 6.706, 19.749], [7.734, 7.902, 23.791], [4.232, 7.899, 23.789], [7.731, 4.09, 22.265], [4.701, 6.942, 16.393], [6.154, 5.481, 16.047], [7.557, 8.286, 18.489], [7.683, 9.565, 20.154], [2.483, 2.97, 21.97], [4.23, 2.649, 23.789], [4.307, 8.563, 17.824], [7.728, 0.211, 23.739], [9.47, 0.251, 21.78], [3.744, 1.878, 19.304], [7.704, 4.254, 20.155], [0.735, 2.649, 23.788], [2.478, 0.246, 21.778], [2.274, 5.489, 19.678], [8.026, 6.684, 19.593], [2.76, 7.095, 18.382], [4.098, 3.159, 17.742], [0.644, 1.373, 18.972], [8.241, 5.036, 15.518], [8.14, 0.302, 15.748], [0.733, 9.337, 22.262], [9.481, 8.225, 21.975], [5.978, 0.25, 21.779], [0.729, 0.208, 23.732], [4.232, 4.088, 22.262], [2.479, 5.496, 21.778], [5.852, 4.611, 17.802], [9.71, 4.788, 17.721], [5.983, 6.75, 23.364], [5.976, 5.499, 21.777], [6.139, 5.527, 19.644], [0.34, 0.392, 15.837], [4.148, 9.662, 19.832], [4.233, 0.208, 23.735], [1.108, 4.331, 15.406], [5.984, 8.224, 21.976], [4.212, 9.667, 16.061], [9.47, 5.5, 21.778], [9.722, 4.285, 14.354], [9.448, 0.291, 19.633], [9.482, 2.975, 21.975], [2.483, 1.501, 23.362], [0.8, 8.25, 18.482], [4.232, 5.457, 23.734], [0.28, 7.072, 16.986], [8.073, 1.493, 19.122], [0.719, 4.193, 20.156], [2.257, 10.147, 15.199], [9.276, 6.21, 16.467], [4.506, 1.077, 11.795], [9.458, 9.18, 18.307], [2.684, 2.185, 16.535], [6.054, 0.389, 15.911], [2.281, 4.395, 18.001], [3.958, 4.421, 15.892], [5.728, 3.832, 11.826], [6.038, 0.769, 19.452], [6.745, 8.298, 11.886], [2.5, 6.142, 16.348], [0.448, 4.193, 12.761], [10.033, 6.489, 14.594], [0.572, 2.927, 17.371], [3.5, 7.91, 12.064], [6.1, 4.071, 14.526], [6.156, 9.658, 17.813], [7.698, 7.028, 16.849], [5.888, 9.627, 12.788]]}, "structure_after_r2SCAN": {"cell_angstrom": [10.5, 10.5, 29.0], "elements": "Si O O O O O O Si O Si O O Si O Si Si O O O O O O O Si O Si Si Si O Si O O Si O Si O O O Si Si O O O O O O Si Si O O O O O O Si Si O O O O O Si Si O O O O Si O Si O Si O Hf Hf O Hf Hf Hf O O Hf Hf O O Hf Hf O Hf O O O O O O O Hf O Hf Hf O O O Hf O O O O O O Hf O O Hf O O O Hf O O O Hf O O O Hf O Hf O O O O O O O Hf Hf O Hf Hf O O O O Dy Al O O O Dy O O O Dy Al Dy O O Dy Dy O O O O", "tags": "00010101010100010110011010101001110000010110100111100011001011001011111012222121222122121121212221111221221122111111122222211221112121211221211111111111111111111111", "positions_angstrom": [[4.192, 7.309, 6.331], [10.113, 2.678, 7.007], [5.676, 0.878, 5.209], [4.146, 5.87, 12.026], [7.445, 2.252, 6.714], [2.49, 7.85, 10.299], [2.158, 2.069, 6.485], [6.001, 0.57, 12.016], [2.629, 6.923, 6.103], [2.956, 0.864, 12.225], [1.363, 6.406, 8.432], [1.723, 5.286, 10.57], [7.486, 5.762, 8.665], [6.693, 7.176, 8.552], [5.198, 10.013, 6.028], [8.415, 0.316, 9.872], [8.448, 8.192, 6.464], [7.553, 5.149, 10.132], [8.29, 8.905, 12.026], [10.499, 6.681, 6.064], [5.989, 3.708, 5.341], [3.671, 3.449, 10.249], [0.065, 8.946, 13.152], [3.377, 1.341, 7.281], [9.358, 0.643, 13.371], [1.363, 6.176, 6.804], [9.375, 0.903, 14.996], [5.959, 2.256, 6.091], [6.516, 1.72, 13.139], [1.162, 3.162, 7.167], [6.44, 9.789, 7.049], [9.604, 5.951, 11.44], [0.574, 7.54, 13.757], [9.688, 0.112, 10.879], [8.837, 1.728, 7.312], [5.156, 6.067, 5.972], [8.263, 9.516, 8.867], [6.666, 4.734, 7.711], [5.213, 7.354, 9.169], [0.644, 5.453, 11.729], [4.788, 8.552, 5.425], [8.048, 4.099, 12.602], [4.146, 6.029, 9.496], [4.737, 2.256, 7.191], [7.025, 0.556, 10.751], [1.644, 3.34, 8.723], [6.424, 5.077, 6.117], [6.529, 3.393, 12.988], [9.447, 2.564, 15.174], [3.315, 3.679, 12.802], [2.021, 1.641, 11.137], [8.926, 6.031, 7.982], [8.643, 1.626, 8.919], [3.774, 10.405, 6.697], [4.154, 4.318, 11.58], [8.048, 5.51, 11.62], [4.245, 7.67, 7.928], [7.83, 5.786, 5.616], [5.443, 8.156, 10.579], [1.404, 4.589, 6.48], [1.859, 7.911, 14.702], [9.484, 9.891, 12.344], [8.938, 6.659, 6.471], [8.978, 0.225, 6.699], [2.816, 1.413, 13.792], [2.813, 1.052, 8.778], [1.336, 6.687, 12.592], [2.536, 2.393, 9.756], [2.613, 9.844, 12.628], [2.497, 6.407, 9.616], [7.089, 6.591, 12.302], [8.029, 9.513, 7.257], [5.579, 7.443, 18.594], [9.382, 1.564, 22.985], [4.134, 9.397, 21.884], [0.636, 7.958, 23.409], [5.883, 1.562, 22.986], [2.663, 3.293, 14.561], [9.382, 6.813, 22.984], [5.446, 1.941, 17.053], [2.384, 8.281, 21.592], [7.632, 9.4, 21.888], [2.384, 6.81, 22.981], [4.148, 4.709, 19.595], [0.63, 5.518, 23.351], [0.633, 4.147, 21.883], [9.369, 5.345, 19.284], [7.628, 5.52, 23.358], [2.369, 0.434, 19.234], [0.742, 9.602, 19.814], [7.634, 2.712, 23.411], [2.228, 9.675, 17.533], [5.884, 3.033, 21.596], [0.454, 6.785, 19.397], [7.634, 7.962, 23.412], [4.133, 7.958, 23.41], [7.632, 4.15, 21.886], [4.597, 6.992, 16.055], [6.072, 5.536, 15.728], [7.48, 8.393, 18.099], [7.586, 9.638, 19.786], [2.383, 3.03, 21.591], [4.131, 2.709, 23.41], [4.235, 8.628, 17.486], [7.628, 0.271, 23.36], [9.371, 0.311, 21.4], [3.71, 1.924, 19.056], [7.62, 4.342, 19.786], [0.636, 2.709, 23.409], [2.379, 0.306, 21.399], [2.168, 5.584, 19.33], [7.94, 6.775, 19.203], [2.669, 7.172, 18.051], [4.045, 3.256, 17.534], [0.577, 1.437, 18.705], [8.127, 5.102, 15.209], [8.043, 0.287, 15.61], [0.634, 9.397, 21.883], [9.382, 8.285, 21.596], [5.878, 0.31, 21.4], [0.63, 0.268, 23.353], [4.133, 4.148, 21.883], [2.38, 5.556, 21.398], [5.805, 4.69, 17.487], [9.62, 4.876, 17.358], [5.884, 6.81, 22.985], [5.877, 5.559, 21.398], [6.072, 5.628, 19.287], [0.262, 0.498, 15.706], [4.042, 9.695, 19.487], [4.134, 0.267, 23.356], [1.042, 4.325, 15.191], [5.884, 8.283, 21.596], [4.175, 9.726, 15.748], [9.371, 5.56, 21.399], [9.656, 4.266, 14.188], [9.357, 0.368, 19.276], [9.383, 3.034, 21.596], [2.383, 1.561, 22.983], [0.714, 8.331, 18.133], [4.133, 5.516, 23.354], [0.152, 7.167, 16.672], [7.991, 1.575, 18.783], [0.611, 4.26, 19.769], [2.168, 10.173, 15.048], [9.17, 6.3, 16.128], [4.486, 0.993, 11.646], [9.374, 9.264, 17.956], [2.595, 2.235, 16.379], [5.947, 0.513, 15.556], [2.197, 4.484, 17.685], [3.896, 4.451, 15.64], [5.711, 3.781, 11.681], [5.959, 0.823, 19.104], [6.732, 8.262, 11.872], [2.444, 6.16, 16.06], [0.406, 4.136, 12.617], [9.979, 6.49, 14.364], [0.502, 2.998, 17.134], [3.486, 7.896, 12.081], [6.025, 3.999, 14.36], [6.059, 9.75, 17.476], [7.591, 7.124, 16.479], [5.876, 9.604, 12.756]]}, "notes_on_the_results": {"known_limit": "Where our DFT code holds a lanthanide's 4f shell in the core, it uses pslibrary's PAW files with an added f projector. That projector was set by agreement with VASP, so a repeat in VASP isn't wholly independent. "}, "run_times": ["melt and quench of 2 cells with the learned potential PET-MAD, 64 runs (164 atoms): 2,226 to 5,604 s each on 4 vCPUs (AMD EPYC, Intel Xeon).", "r²SCAN relaxation in our DFT code, 128 runs (164 atoms): 126 to 999 s each on 16 vCPUs (AMD EPYC, Intel Xeon).", "HSE06 single point in our DFT code, 4 runs (164 atoms): 630 to 1,630 s each on 16 vCPUs (AMD EPYC, Intel Xeon)."]}